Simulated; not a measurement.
{"formula": "AlAs", "space_group": "F-43m", "property": "a first look at the mean thermal expansion and, from orthorhombic up, each axis's", "method": {"name": "quasi-harmonic phonons in a learned potential, starting from the crystal as relaxed in r²SCAN", "program": "the learned potential PET-OMAD", "settings": {"potential": "PET-OMAD"}, "run_in": "PET-OMAD", "by_quantity": ["bulk modulus: PET-OMAD, Reuss's bound at 300 K, on a structure that the potential relaxed and DFT didn't", "Grüneisen parameter, linear thermal expansion: PET-OMAD, quasi-harmonic to first order, on a structure that the potential relaxed and DFT didn't, at 300 K", "heat capacity: PET-OMAD, quasi-harmonic to first order, at constant pressure, on a structure that the potential relaxed and DFT didn't, at 300 K", "mean linear thermal expansion: PET-OMAD, quasi-harmonic to first order, on a structure that the potential relaxed and DFT didn't"], "in_general": "The potential, not DFT, relaxes the crystal, whose phonons are calculated with it pulled and pushed. Grüneisen's relation gives the expansion, at the volume of 0 K. A potential's phonons can change erratically with strain. Which axis expands most is often wrong. The potential gives the forces and stresses. Our own scripts relax the crystal and take its compliance and force constants by finite differences, phonopy interpolates those, and the scripts sum over the modes.", "caveats": ["This first-order formula was chosen here over the full quasi-harmonic one because it matched measured expansions better, and this crystal may have been among those compared."]}, "structure": {"cell": {"a": 5.678}, "sites": [["Al", "4a", 0, 0, 0], ["As", "4c", 0.25, 0.25, 0.25]], "relaxed_in": "r²SCAN", "starting_structure": "a measured one from the Crystallography Open Database"}, "values": {"mean_linear_thermal_expansion_at_300_K_by_a_learned_potential_in_10⁻⁶/K": 3.7, "mean_linear_thermal_expansion_from_300_to_1000_K_by_a_learned_potential_in_10⁻⁶/K": 4.5, "mean_Grüneisen_parameter_at_300_K_by_a_learned_potential": 0.46, "thermal_pressure_coefficient_at_300_K_by_a_learned_potential_in_MPa/K": 0.73, "Reuss_bulk_modulus_at_300_K_by_a_learned_potential_in_GPa": "66.1 (and 67.5 at 0 K without vibrations)", "heat_capacity_at_constant_pressure_at_300_K_by_a_learned_potential_in_J/(K·mol_of_atoms)": 22.2, "thermal_expansion_along_a_at_300_K_by_a_learned_potential_in_10⁻⁶/K": 3.7, "thermal_expansion_along_b_at_300_K_by_a_learned_potential_in_10⁻⁶/K": 3.7, "thermal_expansion_along_c_at_300_K_by_a_learned_potential_in_10⁻⁶/K": 3.7}, "notes_on_the_results": {"notes": ["Thermal expansion, quasi-harmonic to first order, in the learned potential PET-OMAD, which learned PBEsol. The potential itself relaxed the crystal, to 22.89 Å³ per atom, and every value here is for that structure, which DFT didn't relax. The phonons are on a dense mesh, with the crystal pulled and pushed a little. It leaves out electrons, spins, defects, melting and other changes of phase, and any anharmonicity beyond the modes' shift with strain.", "At 300 K the mean linear coefficient is 3.7 × 10⁻⁶/K. The mean coefficient is −0.4 at 100 K, 2.5 at 200 K, 4.2 at 400 K, 4.5 at 500 K, 4.7 at 700 K, 4.8 at 1000 K and 4.9 at 1300 K, and averages 4.5 from 300 to 1000 K. The modes and the stiffness are kept as at 0 K, so a real crystal's coefficient usually rises further when hot.", "At 300 K the coefficient is the mean Grüneisen parameter, 0.46, times the heat capacity, 1.60 J/(K cm³), over three times the bulk modulus, 66.4 GPa by Reuss's bound, all at the volume that zero-point motion gives at 0 K. The first two multiply to the thermal pressure coefficient, by which the pressure rises at fixed volume: 0.73 MPa/K.", "The lowest third of the modes, at 90 cm⁻¹ on average and with 74% of their kinetic energy on As, have a Grüneisen parameter of −0.93, and add −2.8 × 10⁻⁶/K to the mean coefficient. For the middle third (248 cm⁻¹, 57% on As) those are 1.22 and 3.3, and for the highest (345 cm⁻¹, 81% on Al) 1.32 and 3.2.", "Modes with a negative Grüneisen parameter, which stiffen as the crystal swells, take 2.9 × 10⁻⁶/K from the mean coefficient, which is 44% of what the rest adds. They lie at 89 cm⁻¹ on average, with 73% of their kinetic energy on As.", "Zero-point motion changes the static crystal's volume by +0.46%, and warming to 300 K by a further +0.11%. That takes the bulk modulus from the static crystal's 67.5 GPa to 66.1. The heat capacity at 300 K is 22.2 J/(K·mol of atoms) at constant volume, and 22.2 at constant pressure."]}, "run_times": {"this_calculation": ["The learned potential PET-OMAD, relaxation (2 atoms): 9 s on 4 vCPUs (AMD EPYC).", "The learned potential PET-OMAD, relaxation, and quasi-harmonic phonons in supercells (2-atom unit cell): 17 s on 4 vCPUs (AMD EPYC).", "Together these used 1.7 vCPU-minutes."]}}